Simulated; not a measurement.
{"formula": "PtAg4Au", "space_group": "C2/m", "property": "relaxed structure and formation energy", "method": {"name": "r²SCAN", "program": "our DFT code", "known_error": "On alloys and other crystals with few anions or none in our tests, it missed measured formation enthalpies by 0.05 eV per atom and volumes by 1.5% on average. Its competing phases and elements may have used any of our builds. Put on one zero, their energies agreed within 0.13 meV per atom in nine of ten, but about one magnetic run in fifty ended in another state."}, "notes": ["A learned potential took the relaxation's first steps, and DFT finished it. No distortion of lower symmetry was looked for, except any that an order of spins or orbitals brings, so the crystal may be unstable against one.", "The values with spin–orbit coupling rest on a further run, with no atom moved. All the others leave it out. In our tests on six compounds, our DFT code and VASP differed by 0.01 eV per atom on average in the coupling's effect on the formation energy.", "The hull is built from a list of measured and predicted phases of these elements, in the same method. Most of those were relaxed by a learned potential and then loosely by DFT, which in a few left the potential's cell as it was.", "In our tests the cohesive energies of 22 transition metals missed by 0.4 eV per atom on average, and a compound carries its elements' errors in proportion.", "The states at the Fermi level are averaged over about 0.1 eV.", "A label such as Ag1 counts that element's sites, in the structure's order.", "The formation energy is relative to fcc Pt, fcc Ag and fcc Au.", "Our list of phases has no other structure of this formula, so none was compared."], "values": {"formation_energy_eV_per_atom": -0.05, "energy_above_hull_meV_per_atom": 17, "cohesive_energy_eV_per_atom": 3.48, "band_gap_eV": 0.0, "states_at_fermi_level_per_eV_per_atom": 0.26, "unenhanced_sommerfeld_coefficient_mJ_per_K2_per_mol_of_atoms": 0.6, "density_g_per_cm3": 13.5, "volume_Å3_per_atom": 16.88, "magnetic_order": "none", "formation_energy_with_spin_orbit_eV_per_atom": -0.038, "band_gap_with_spin_orbit_eV": 0.0, "states_at_fermi_level_with_spin_orbit_per_eV_per_atom": 0.27, "dimensions_of_bonding": 3, "is_polar": false, "nearest_neighbours_Å": {"Ag–Ag": 2.82, "Pt–Au": 2.85}, "neighbours": {"Pt": "2 Au at 2.85 Å and 10 Ag (2 at 2.86 and 8 at 2.88 Å) [cuboctahedron]", "Ag1": "7 Ag at 2.82 to 2.89 Å, 3 Pt (1 at 2.86 and 2 at 2.88 Å) and 2 Au at 2.91 Å [cuboctahedron]", "Ag2": "7 Ag at 2.82 to 2.94 Å, 3 Au at 2.88 Å and 2 Pt at 2.88 Å [cuboctahedron]", "Au": "2 Pt at 2.85 Å and 10 Ag (6 at 2.88 and 4 at 2.91 Å) [cuboctahedron]"}, "lowest_mixture_of_other_formulas": [{"formula": "Ag3Au", "space_group": "Pm-3m", "share_of_atoms": 0.667, "formation_energy_eV_per_atom": -0.059, "structure_is_from": "the Materials Project"}, {"formula": "PtAg", "space_group": "R-3m", "share_of_atoms": 0.333, "formation_energy_eV_per_atom": -0.082, "structure_is_from": "the Materials Project"}], "energy_above_that_mixture_meV_per_atom": 17}, "structure": {"cell": {"a": 9.009, "b": 4.145, "c": 5.694, "beta": 107.66}, "sites": [["Pt", "2a", 0, 0, 0], ["Ag", "4i", 0.3326, 0, 0.1641], ["Ag", "4i", 0.3359, 0, 0.6705], ["Au", "2c", 0, 0, 0.5]], "relaxed_in": "r²SCAN", "before_relaxation": {"source": "a calculated one from the Alexandria database", "space_group": "C2/m", "cell": {"a": 9.104, "b": 4.202, "c": 5.755, "beta": 108.17}, "sites": [["Pt", "2a", 0, 0, 0], ["Ag", "4i", 0.3324, 0, 0.1642], ["Ag", "4i", 0.3357, 0, 0.6707], ["Au", "2c", 0, 0, 0.5]]}}, "notes_on_the_results": {"notes": ["No lower state came from starting with parallel or opposed spins."]}, "run_times": {"relaxation_and_ground_state": ["The learned potential PET-MAD, first guess at the structure, which DFT may not use (6 atoms): 11 s on 4 vCPUs (AMD EPYC).", "Our DFT code, r²SCAN single point, 6 runs (6 atoms): from 11 s (288 k-points, light settings) to 29 s (972 k-points) on 4 vCPUs (AMD EPYC), summing to 1.8 min.", "Our DFT code, r²SCAN single point, 4 runs (12 atoms, 144 k-points, spin-polarised, light settings): 8 to 14 s each on 16 vCPUs (AMD EPYC), summing to 45 s.", "Our DFT code, r²SCAN relaxation, 2 runs (6 atoms): 11 s (405 k-points, 6 steps) and 17 s (972 k-points, 5 steps) on 16 vCPUs (AMD EPYC).", "Our DFT code, r²SCAN single point with band energies (6 atoms, 480 k-points, bands at 596 k-points): 13 s on 16 vCPUs (AMD EPYC).", "Our DFT code, r²SCAN single point with density of states (6 atoms, 196 k-points, 1,568-point k-mesh for the density of states): 10 s on 16 vCPUs (AMD EPYC).", "Our DFT code, r²SCAN+SOC single point with density of states (6 atoms, 196 k-points, 1,568-point k-mesh for the density of states): 26 s on 16 vCPUs (AMD EPYC).", "Together these used 40 vCPU-minutes."]}}